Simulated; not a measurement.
{"formula": "FeMoO4", "space_group": "C2/m", "property": "Bader charges", "method": {"name": "r²SCAN+U (U = 2.5 eV on Fe and 2.7 eV on Mo), with Bader's analysis of the density", "program": "our DFT code", "known_error": "In our tests on over 100 crystals, our DFT code's and VASP's mean charges of an element differed by 0.01 e in the median, and by about 0.3 e at most, in perchlorates, where our DFT code's match a calculation with all the electrons."}, "notes": ["Sites are numbered by element in the order of the structure's list, and are given only where an element's atoms differ by 0.05 e or more.", "A Bader charge is not an oxidation state: in a salt it's usually smaller, and in an alloy it also counts how the atoms share the space.", "Our own script averages the atoms' charges, and gives any maximum of the density on a bond between two like atoms of a non-metal or metalloid to those atoms.", "The remaining notes are on the crystal's structure and ground state.", "In our tests on oxides, the gap in r²SCAN with a U missed measured ones by 0.5 eV on average, and was about as often too wide as too narrow.", "r²SCAN+U can choose the wrong magnetic order, or give one to a crystal that really has none."], "caution": "The crystal's structure or ground state is in some doubt; see the notes after the results.", "structure": {"cell": {"a": 10.35, "b": 9.374, "c": 7.111, "beta": 106.38}, "sites": [["Fe", "4g", 0, 0.1822, 0], ["Fe", "4i", 0.2042, 0, 0.3569], ["Mo", "4h", 0, 0.2483, 0.5], ["Mo", "4i", 0.2669, 0, 0.8995], ["O", "4i", 0.1406, 0, 0.0371], ["O", "4i", 0.1934, 0, 0.6436], ["O", "8j", 0.0428, 0.153, 0.3041], ["O", "8j", 0.1365, 0.3461, 0.0367], ["O", "8j", 0.139, 0.3549, 0.6068]], "relaxed_in": "r²SCAN+U (U = 2.5 eV on Fe and 2.7 eV on Mo)", "starting_structure": "a calculated one from the Materials Project"}, "values": {"mean_charges_e": {"Fe": 1.58, "Mo": 2.78, "O": -1.09}, "charges_of_unlike_sites_e": {"O1": -1.2, "O2": -1.09, "O3": -1.15, "O4": -1.03, "O5": -1.02}, "mean_basin_volumes_Å3": {"Fe": 9.6, "Mo": 10.9, "O": 15.4}}, "ground_state": {"method": "r²SCAN+U", "program": "our DFT code", "energy_above_hull_meV_per_atom": 19, "magnetic_order": "antiferromagnetic"}, "notes_on_the_results": {"notes": ["The remaining notes are on the crystal's structure and ground state.", "Another structure of this formula, one built by analogy with a form of MnMoO₄, in space group P2/c, lies 11 meV per atom below the crystal."]}, "run_times": {"this_property": ["Our DFT code, r²SCAN+U single point with Bader charges (48 atoms, 72 k-points, spin-polarised): 83 s on 16 vCPUs (AMD EPYC)."]}}